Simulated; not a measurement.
{"formula": "Sc3MgO", "space_group": "Pm-3m", "property": "surface energy and work function", "of": {"face": "(1 0 0)", "terminations": ["ScMg, with Sc2O at 2.24 Å beneath it as cut", "Sc2O, with ScMg at 2.24 Å beneath it as cut"]}, "method": {"name": "r²SCAN on a slab", "program": "dft", "known_error": "In our r²SCAN tests, work functions were 0.2 eV too low on average and up to 0.7 (37 faces of 16 crystals), and five elements' mean surface energies within 21% of measurement; compounds' are untested."}, "notes": ["The surface stress is rough: in our test on one face of a metal, it went from 0.8 to 1.9 N/m with the mesh and the thickness.", "The cut breaks 19.9 Sc–Mg (3.17 Å), 19.9 Sc–Sc (3.17 Å) and 5.0 Sc–O (2.24 Å) bonds per nm², for the two new faces together.", "The slab's two sides differ, so its energy and stress are their means, and any pair of numbers is in the order of the terminations.", "The slab is bare and stoichiometric. A learned potential (PET-OMat) chose its cut and starting positions, from which r²SCAN relaxed it, with its middle held. A reconstruction may have been missed, and no other thickness was tried."], "structure": {"cell": {"a": 4.479}, "sites": [["Sc", "3c", 0, 0.5, 0.5], ["Mg", "1a", 0, 0, 0], ["O", "1b", 0.5, 0.5, 0.5]], "relaxed_in": "r²SCAN", "starting_structure": "a calculated one, made by putting other elements into a structure from the Materials Project or the Crystallography Open Database and relaxing it with the learned potential PET-OMat", "slab": {"atoms": 15, "thickness_A": 13.4, "surface_cell": {"a": 4.48, "b": 4.48, "gamma": 90.0}}}, "values": {"mean_surface_energy_J_per_m2": 1.26, "work_function_eV": [3.17, 3.16], "mean_tensile_surface_stress_averaged_over_directions_N_per_m": 1.5, "outer_atoms_move_out_from_slab_middle_A": [{"Sc": -0.1, "Mg": -0.06}, {"Sc": 0.02, "O": 0.0}]}, "ground_state": {"method": "r²SCAN", "program": "dft", "energy_above_hull_meV_per_atom": 0, "magnetic_order": "none"}, "run_times": {"this_property": ["The learned potential PET-OMat, first guess at the structure, which DFT may not use (5 atoms): 7 s on 4 vCPUs (AMD EPYC).", "The learned potential PET-OMat, screening and relaxations of candidate slabs, 3 runs (at most 112 atoms): from 41 s (1 face) to 97 s (7 faces) on 16 vCPUs (AMD EPYC), summing to 3.1 min.", "r²SCAN relaxation in a fixed cell, 2 runs (cell with vacuum): 59 s (15 atoms, 81 k-points, 5 steps) and 1.9 min (30 atoms, 36 k-points, 4 steps) on 4 vCPUs (Intel Xeon).", "r²SCAN relaxation in a fixed cell, 3 runs (cell with vacuum): from 36 s (25 atoms, 54 k-points, 4 steps) to 1.8 min (60 atoms, 24 k-points, 6 steps) on 16 vCPUs (AMD EPYC), summing to 3.0 min.", "r²SCAN single point, 5 runs: from 7 s (5 atoms, 2,535 k-points) to 2.2 min (30 atoms, 81 k-points, cell with vacuum) on 4 vCPUs, summing to 4.1 min.", "r²SCAN single point, 5 runs: from 17 s (10 atoms, 1,323 k-points) to 73 s (60 atoms, 45 k-points, cell with vacuum) on 16 vCPUs (AMD EPYC), summing to 3.1 min.", "Together these used 3.0 vCPU-hours.", "These runs were for 5 cuts of its faces together."]}}